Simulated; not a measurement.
{"material": "amorphous Si₇₄Zr₁₆B₁₀ oxide", "nominal_atomic_percent": {"B": 3.39, "O": 66.1, "Si": 25.08, "Zr": 5.42}, "how_its_cells_were_made": "The learned potential PET-MAD-S 1.6 cooled 6 melts of about 99 atoms (starting temperature 4300 to 4500 K) at 120 K/ps, with its pressure corrected to DFT's, to 45% of their starting temperature, and then to 300 K in a few ps. VASP, in r²SCAN+rVV10 without spin, then relaxed each glass's atoms and volume at 0 K. Springs kept the hot anions from pairing. So fast a quench leaves more disorder than a real glass has, and the composition may really crystallise or unmix.", "caution": "Some of these results are doubtful; see the notes after them.", "cell": "Number 4 of 6. One cell's values scatter about the glass's.", "atoms_in_the_cell": {"B": 4, "O": 66, "Si": 25, "Zr": 5}, "structure": {"method": "A learned potential's quench, last relaxed in r²SCAN+rVV10 by our DFT code.", "cubic_cell_side_angstrom": 11.271, "positions_angstrom": {"B": [[11.11, 10.44, 1.4], [1.15, 3.22, 11.15], [3.15, 8.28, 1.73], [11.19, 5.62, 1.62]], "O": [[5.62, 10.71, 0.53], [10.14, 5.8, 2.57], [11.26, 6.57, 0.66], [7.72, 8.28, 8.49], [2.72, 7.13, 1.84], [3.7, 0.89, 1.78], [3.92, 5.99, 3.94], [7.41, 1.39, 0.61], [7.03, 4.38, 7.27], [8.68, 7.51, 0.71], [8.22, 3.43, 2.21], [6.25, 8.56, 4.26], [8.47, 9.47, 3.4], [2.11, 2.43, 0.45], [11.17, 2.67, 10.96], [7.45, 0.23, 4.92], [5.75, 2.24, 5.81], [7.93, 10.53, 10.38], [2.85, 10.8, 8.11], [5.11, 7.02, 6.05], [9.85, 4.89, 4.82], [8.03, 6.78, 3.85], [2.33, 3.32, 4.06], [10.96, 0.11, 0.43], [1.41, 4.42, 10.58], [6.18, 4.86, 4.86], [3.18, 10.97, 10.74], [10.02, 11.01, 4.81], [8.24, 8.68, 5.91], [0.83, 4.67, 1.81], [5.93, 9.39, 6.81], [3.55, 9.5, 1.61], [2.92, 4.34, 8.5], [5.67, 3.5, 9.17], [6.4, 1.8, 3.11], [0.29, 10.75, 2.67], [3.12, 0.95, 5.37], [3.75, 5.77, 10.58], [1.2, 8.99, 9.44], [7.82, 3.02, 5.0], [3.86, 8.15, 9.38], [3.6, 1.75, 9.12], [6.08, 0.95, 9.66], [8.03, 10.77, 7.74], [4.78, 2.41, 0.06], [11.01, 7.84, 7.52], [1.06, 6.03, 4.13], [10.53, 7.5, 4.82], [10.13, 7.8, 10.04], [10.85, 9.12, 1.11], [8.77, 0.81, 2.74], [5.45, 6.08, 8.65], [7.69, 5.33, 9.67], [1.08, 0.82, 9.54], [2.39, 8.38, 7.15], [1.67, 5.67, 6.58], [9.64, 1.06, 9.56], [5.91, 7.42, 10.86], [3.95, 9.27, 5.09], [0.74, 1.3, 4.62], [4.08, 4.57, 6.23], [1.79, 6.6, 9.12], [1.12, 9.96, 5.15], [10.19, 10.02, 8.85], [3.81, 3.74, 1.98], [1.9, 2.96, 6.53]], "Si": [[6.56, 3.67, 5.94], [2.58, 4.38, 6.93], [2.64, 0.45, 9.39], [6.47, 4.81, 8.74], [6.79, 1.66, 4.67], [3.58, 2.41, 1.14], [2.05, 2.15, 5.11], [4.74, 6.87, 9.9], [6.75, 0.24, 10.96], [8.91, 10.94, 9.1], [2.36, 8.08, 8.76], [8.68, 10.98, 3.94], [11.03, 1.14, 10.44], [0.26, 11.06, 4.27], [5.01, 2.17, 9.76], [10.23, 7.8, 0.43], [2.45, 5.26, 9.73], [7.85, 8.3, 4.36], [5.3, 8.56, 5.55], [7.73, 1.9, 2.1], [4.74, 5.68, 5.24], [10.97, 8.63, 8.91], [4.03, 10.88, 0.83], [10.72, 6.08, 4.1], [7.5, 9.28, 7.24]], "Zr": [[8.28, 4.81, 3.68], [2.82, 10.44, 6.17], [7.78, 7.26, 10.19], [0.93, 7.41, 6.0], [2.52, 4.94, 2.94]]}}, "density": {"method": "The volume that VASP's r²SCAN+rVV10 gave after the learned potential's quench.", "known_error": "It was 4% from the measured density (root mean square) in 45 oxide glasses and dense films.", "g_per_cm3": 2.62}, "thermal_conductivity": {"method": "Calculated by the harmonic theory of Allen and Feldman, in r²SCAN+rVV10 without spin, by our plane-wave PAW DFT code. That relaxed the cell's atoms again at its volume, to 0.003 eV/Å, and found its force constants by perturbation theory, at 500 eV and Γ. They were interpolated to 4×4×4 wavevectors, with the long-ranged forces of the Born charges. A mode's diffusivity sums its couplings to the others by the heat flux, and we gave that sum's delta function a Gaussian's standard deviation of 1.5 meV, which is four spacings of the lower half of the modes. The modes have Bose–Einstein statistics, and the structure is frozen at every temperature. Anharmonicity, the long free paths of sound waves, any electrons' heat and a film's interfaces are left out.", "known_error": "It usually reads low, and it failed its check on films. For about 55 bulk oxide glasses at room temperature, it gave a median 0.8 of the measured value, and 0.65 to 1.1 for eight in ten. About a quarter of those were measured as diffusivities, which we multiplied by our own heat capacities. For 19 oxide and nitride films the median was 0.8 too, but that range was 0.5 to 1.6, and it predicted the changes between one laboratory's films no better than assuming none. In–Zn and In–Ga–Zn oxides read 0.45 to 0.75, and no oxide of Hf or Zr could be checked. Other temperatures are nearly unchecked, and the cold values can be much lower still, as Si₃N₄'s was at 100 K.", "at_300_k_w_per_m_k": 0.684, "along_x_y_and_z_at_300_k_w_per_m_k": [0.646, 0.772, 0.633], "by_temperature_w_per_m_k": {"100 K": 0.37, "150 K": 0.49, "200 K": 0.574, "250 K": 0.636, "300 K": 0.684, "400 K": 0.752, "500 K": 0.797, "600 K": 0.826}}, "dielectric_response": {"method": "Perturbation theory in r²SCAN+rVV10 by our DFT code, on a shifted 2×2×2 mesh, with the ions' part from the harmonic modes at Γ. One soft mode can dominate that part in a cell.", "known_error": "These weren't themselves checked against measurements. In 356 oxide cells both constants were a median 2% above those of a method in VASP, whose static constant erred by about 25% against measured oxides. That one was 1.6 to 1.8 times too high for five of nine films with much La or Zr, and only 0.4 to 0.6 of the four highest measured constants, those of Nb₂O₅, SrTa₂O₆, LaLuO₃ and a bismuth borate.", "electronic_dielectric_constant": 2.44, "static_dielectric_constant": 5.27, "mean_born_charges_e": {"B": 2.29, "O": -1.71, "Si": 3.27, "Zr": 4.34}}, "notes_on_the_results": {"caution": ["In this cell, as last relaxed in r²SCAN+rVV10 by our DFT code, boron has only two neighbours within 2 Å at 1 of 4 sites. The learned potential's fast quench often leaves such atoms, which a real glass needn't have. In r²SCAN+rVV10, cells with them typically have a harmonic mode at 1,800 to 2,100 cm⁻¹, which cells without them lack."]}, "run_times": ["r²SCAN+rVV10 relaxation, perturbation theory with a field and Allen–Feldman sums in our DFT code (100 atoms): 403 s on 16 vCPUs (AMD EPYC)."]}